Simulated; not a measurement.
{"formula": "LaIrC2", "space_group": "Amm2", "property": "Mössbauer parameters", "of": {"nucleus": "193Ir"}, "method": {"name": "r²SCAN", "program": "dft", "known_error": "These runs use's own PAW data, which differ from the ground state's."}, "notes": ["Spin–orbit coupling is left out, which can move the gradients at and beside Ir. In our tests it moved some heavy elements' by next to nothing, and Bi's in Bi₂Se₃ by over half."], "caution": "The crystal's structure or ground state is in some doubt; see the notes after the results.", "values": {"sites": {"Ir": {"isomer_shift_mm_per_s": 0.44, "quadrupole_splitting_mm_per_s": 10.37, "Vzz_1e21_V_per_m2": 67.2, "asymmetry": 0.09, "Vzz_axis": "along a"}}}, "structure": {"cell": {"a": 3.924, "b": 4.663, "c": 6.646}, "sites": [["La", "2a", 0, 0, 0], ["Ir", "2b", 0.5, 0, 0.381], ["C", "4e", 0.5, 0.1465, 0.6849]], "relaxed_in": "r²SCAN", "starting_structure": "a guess, made by putting other elements into a structure that a learned potential had relaxed, and scaling its cell"}, "ground_state": {"method": "r²SCAN", "program": "dft", "energy_above_hull_meV_per_atom": 46, "magnetic_order": "none"}, "notes_on_the_results": {"notes": ["The parameters are for atoms at rest. Velocities are for the γ ray of 73 keV. The splitting has the sign of eQVzz, for the ground level's tabulated quadrupole moment Q of +751 mb (Stone, IAEA, INDC(NDS)-0833, 2021).", "By Löwdin's projections in the DFT code, Ir's d orbitals hold 7.82 electrons, and dxy + dx²−y² − (dxz + dyz)/2 − dz² is −0.31, with z along the axis of Vzz. These counts move charge from anions to cations, so they compare only between sites with like neighbours, and to about 0.03 electron. A positive imbalance makes Vzz more positive, but uneven p orbitals, which aren't counted, often outweigh it.", "The isomer shift is against Ir metal, from the density at the nucleus by a straight line that is fitted to the measured shifts of 7 sites. So few sites make the known error itself unsure, and five of them are complex ions, which we calculated in salts of our own choice.", "The remaining notes are on the crystal's structure and ground state.", "Another structure of this formula, one built by analogy with a form of LaCoC₂, in space group Cc, lies 33 meV per atom below the crystal."]}, "run_times": {"this_property": ["r²SCAN single point with electric field gradients (4 atoms, 17,280 k-points): 2.1 min on 4 vCPUs (Intel Xeon).", "r²SCAN single point with electric field gradients on a coarser k-mesh as a check (4 atoms, 6,800 k-points): 1.7 min on 4 vCPUs (Intel Xeon).", "r²SCAN single point (4 atoms, 3,584 k-points): 47 s on 4 vCPUs (Intel Xeon).", "Together these used 18 vCPU-minutes."]}}